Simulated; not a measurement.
{"formula": "CuZrNS", "space_group": "R-3m", "property": "phonon spectrum", "method": {"name": "harmonic phonons by finite displacements in r²SCAN", "program": "The DFT code for the forces and phonopy 4.13 for the interpolation, with our own scripts for the force constants and sums", "known_error": "In our tests of r²SCAN on insulators without moments, the highest optical frequency at Γ, without any longitudinal shift, was typically 1.3% from the measured one (91 crystals) and the entropy at 298 K 1.2% (62), with nine in ten within about 6 and 4%, but one soft polar mode was 30% too low."}, "notes": ["The force constants are from frozen waves at 4 distinct wavevectors, on a superlattice that is at least 7 Å across.", "The LO–TO splitting is from Born charges and ε∞ found by perturbation theory with r²SCAN.", "The optical frequencies at Γ are without the shift of the longitudinal modes.", "On a superlattice under 10 Å across the displacements may be off by 5% or more, since it has few of the long waves on which they rest.", "The sums over the modes are given whether or not the crystal survives to each temperature, and leave out anharmonicity and thermal expansion.", "An instability between the calculated wavevectors could be missed, as could a weak one to a uniform strain.", "The Debye temperature is that of a Debye spectrum with the same mean frequency, and can lie far from the usual one, which rests on the sound waves.", "The dispersion's lines are in the reciprocal axes of the conventional cell, and run from Γ up to the wave that doubles the primitive cell. A point with * is interpolated, which is least sure for the lowest branches, and can make a real mode imaginary. At ζ = 0 the longitudinal modes have their shift for that direction. On a superlattice under 10 Å across, a low mode with * can be off by half or more, as one was in our test of HfVGe.", "Wavevectors q are in the reciprocal axes of the conventional cell.", "The remaining notes are on the crystal's structure and ground state.", "r²SCAN puts Cu's and Ag's filled d levels too high, so such a compound's gap is typically 0.6 to 1.1 eV too narrow, and can close."], "structure": {"cell": {"a": 3.666, "c": 29.365}, "sites": [["Cu", "6c", 0, 0, 0.1913], ["Zr", "6c", 0, 0, 0.3773], ["N", "6c", 0, 0, 0.304], ["S", "6c", 0, 0, 0.1091]], "relaxed_in": "r²SCAN", "starting_structure": "a calculated one from the Alexandria database"}, "values": {"has_imaginary_modes": false, "highest_frequency_cm-1": 676, "optical_frequencies_at_gamma_cm-1": [87, 87, 111, 111, 128, 136, 158, 158, 196, 196, 226, 229, 229, 244, 331, 474, 474, 559, 559, 577, 578], "highest_longitudinal_frequency_at_gamma_cm-1": 654, "frequencies_at_zone_boundary_cm-1": {"q = (0, 0, 3/2)": [49, 49, 62, 62, 94, 96, 119, 119, 136, 156, 156, 196, 196, 223, 229, 229, 309, 322, 475, 475, 559, 559, 576, 654], "q = (0, 1/2, 1)": [59, 66, 90, 111, 125, 128, 136, 155, 172, 186, 233, 248, 266, 269, 269, 291, 306, 311, 395, 455, 467, 560, 640, 674], "q = (1/2, 0, 1/2)": [60, 66, 90, 109, 127, 128, 137, 156, 172, 186, 236, 242, 263, 266, 271, 290, 307, 313, 395, 456, 467, 561, 638, 676]}, "dispersion_cm-1": {"(ζ, 0, 0)": {"ζ = 0": [0, 0, 0, 87, 90, 111, 111, 128, 136, 158, 158, 196, 225, 226, 229, 229, 244, 331, 474, 559, 559, 577, 578, 598], "ζ = 3/8*": [60, 68, 93, 108, 120, 124, 126, 144, 183, 185, 231, 238, 257, 259, 271, 278, 298, 303, 407, 460, 478, 561, 636, 674], "ζ = 3/4*": [61, 71, 88, 97, 109, 113, 121, 136, 167, 173, 216, 224, 236, 247, 252, 259, 280, 298, 436, 480, 502, 560, 633, 660], "ζ = 9/8*": [51, 54, 75, 79, 96, 112, 117, 126, 132, 162, 187, 202, 218, 223, 235, 244, 274, 314, 464, 511, 528, 559, 608, 644], "ζ = 3/2": [59, 66, 90, 111, 125, 128, 136, 155, 172, 186, 233, 248, 266, 269, 269, 291, 306, 311, 395, 455, 467, 560, 640, 674]}, "(ζ, ζ, 0)": {"ζ = 0": [0, 0, 0, 87, 90, 111, 111, 128, 136, 158, 158, 196, 225, 226, 229, 229, 244, 331, 474, 559, 559, 577, 578, 598], "ζ = 1/6*": [64, 70, 94, 99, 116, 120, 120, 142, 166, 189, 227, 237, 244, 246, 252, 268, 279, 295, 440, 469, 487, 564, 640, 657], "ζ = 1/4*": [63, 74, 85, 121, 125, 130, 142, 166, 166, 221, 244, 256, 257, 264, 264, 277, 294, 301, 426, 447, 461, 584, 637, 647], "ζ = 1/3*": [70, 71, 78, 124, 130, 131, 153, 154, 196, 239, 254, 254, 260, 261, 275, 287, 288, 300, 427, 427, 468, 619, 621, 623], "ζ = 1/2": [59, 66, 90, 111, 125, 128, 136, 155, 172, 186, 233, 248, 266, 269, 269, 291, 306, 311, 395, 455, 467, 560, 640, 674]}, "(0, 0, ζ)": {"ζ = 0": [0, 0, 0, 87, 87, 111, 111, 128, 136, 158, 158, 196, 196, 229, 229, 244, 285, 331, 474, 474, 559, 559, 577, 654], "ζ = 3/8*": [14, 14, 26, 84, 84, 112, 112, 126, 136, 158, 158, 196, 196, 229, 229, 240, 289, 330, 474, 474, 559, 559, 577, 654], "ζ = 3/4*": [28, 28, 52, 77, 77, 116, 116, 121, 136, 157, 157, 196, 196, 229, 229, 233, 297, 328, 474, 474, 559, 559, 577, 654], "ζ = 9/8*": [41, 41, 68, 68, 75, 110, 118, 118, 136, 157, 157, 196, 196, 226, 229, 229, 305, 324, 475, 475, 559, 559, 577, 654], "ζ = 3/2": [49, 49, 62, 62, 94, 96, 119, 119, 136, 156, 156, 196, 196, 223, 229, 229, 309, 322, 475, 475, 559, 559, 576, 654]}}, "density_of_states": {"bin_width_cm-1": 40, "percent_of_modes": [0, 9, 11, 14, 7, 8, 18, 8, 0, 0, 3, 6, 2, 1, 3, 4, 4]}, "mean_frequency_cm-1": 272, "mean_frequency_by_element_cm-1": {"Cu": 116, "Zr": 202, "N": 521, "S": 249}, "debye_temperature_of_the_mean_frequency_K": 521, "widest_gap_cm-1": 64, "branch_groups": [{"branches": 18, "range_cm-1": [0, 331], "kinetic_energy_percent": {"Cu": 33, "S": 33, "Zr": 32}}, {"branches": 6, "range_cm-1": [395, 676], "kinetic_energy_percent": {"N": 94}}], "zero_point_energy_meV_per_atom": 50.5, "vibrational_free_energy_meV_per_atom": {"50 K": 50, "100 K": 48, "200 K": 34, "298 K": 12, "600 K": -96, "1000 K": -296}, "vibrational_entropy_J_per_K_mol_atoms": {"50 K": 2.3, "100 K": 7.8, "200 K": 18.0, "298 K": 25.8, "600 K": 41.6, "1000 K": 54.0}, "isochoric_heat_capacity_J_per_K_mol_atoms": {"50 K": 4.8, "100 K": 11.2, "200 K": 18.0, "298 K": 21.0, "600 K": 23.8, "1000 K": 24.5}, "isochoric_specific_heat_at_298_K_J_per_g_K": 0.419, "mean_on_site_force_constant_N_per_m": {"Cu": 61, "Zr": 260, "N": 236, "S": 125}, "rms_displacement_along_one_axis_at_298_K_Å": {"Cu": 0.118, "Zr": 0.062, "N": 0.069, "S": 0.083}, "rms_displacement_along_one_axis_at_0_K_Å": {"Cu": 0.052, "Zr": 0.033, "N": 0.051, "S": 0.049}, "rms_displacement_by_axis_at_298_K_Å": {"Cu": {"c": 0.122, "perpendicular to c": 0.116}, "Zr": {"c": 0.064, "perpendicular to c": 0.061}, "N": {"c": 0.068, "perpendicular to c": 0.07}, "S": {"c": 0.076, "perpendicular to c": 0.087}}}, "ground_state": {"method": "r²SCAN", "program": "dft", "energy_above_hull_meV_per_atom": 43, "magnetic_order": "none"}, "notes_on_the_results": {"notes": ["The zone's boundary is listed only where a wave doubles the cell. The softest mode there has 77% of its kinetic energy on Zr and 10% on N, and moves the atoms mostly perpendicular to c."]}, "run_times": {"this_property": ["r²SCAN single point (8 atoms, 784 k-points): 15 s on 4 vCPUs (AMD EPYC).", "r²SCAN single point, 28 runs: from 15 s (8 atoms, 784 k-points) to 39 s (16 atoms, 392 k-points) on 16 vCPUs, summing to 13 min.", "r²SCAN DFPT permittivity and Born charges with their ground state (8 atoms, 242 k-points, further k-points of its own for the field's response): 15 s on 16 vCPUs (AMD EPYC).", "phonopy, phonon spectrum and thermal properties from given force constants (8 atoms): 2 s on 4 vCPUs (AMD EPYC).", "phonopy, phonon density of states from given force constants (8 atoms): 2 s on 4 vCPUs (AMD EPYC).", "phonopy, phonon dispersion from given force constants (8 atoms): 2 s on 4 vCPUs (AMD EPYC).", "Together these used 3.6 vCPU-hours."]}}